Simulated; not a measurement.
{"formula": "Ba2ZnSbO6", "space_group": "Fm-3m", "property": "magnetic ground state among collinear orders", "method": {"name": "r²SCAN", "program": "dft", "known_error": "On oxides and halides that come out as metals without a U in our tests, it told rightly whether a magnet has a net moment or is an antiferromagnet in 25 of 44, and gave moments to 32 of 38 that have no magnetic order. Its competing phases and elements may have used any of our builds. Put on one zero, their energies agreed within 0.13 meV per atom in nine of ten, but about one magnetic run in fifty ended in another state."}, "notes": ["The moments are spins alone, and a site's is that within a sphere whose radius is about 0.4 of its atom's shortest bond.", "The values with spin–orbit coupling rest on a further run, with no atom moved and the spins started along c. All the others leave it out.", "r²SCAN can give a metal moments that are too large, or that the real one lacks, and can choose the wrong order."], "caution": "Some of these results are doubtful; see the notes after them.", "structure": {"cell": {"a": 8.196}, "sites": [["Ba", "8c", 0.25, 0.25, 0.25], ["Zn", "4a", 0, 0, 0], ["Sb", "4b", 0.5, 0.5, 0.5], ["O", "24e", 0.2572, 0, 0]], "relaxed_in": "r²SCAN", "starting_structure": "a calculated one from the Open Quantum Materials Database"}, "values": {"magnetic_order": "ferromagnetic", "kind_of_order_is_decided_in_this_method": true, "net_moment_μB_per_formula_unit": 1.0, "magnetisation_T": 0.085, "site_moments_μB": {"O": 0.16}, "spin_polarisation_at_fermi_level_percent": -99, "whole_band_gap_of_the_insulating_spin_eV": 2.81, "with_spin_orbit": {"sizes_of_spin_moments_μB": {"O": 0.16}, "net_spin_moment_μB_per_formula_unit": 1.0}, "without_it_on_the_same_k_points": {"sizes_of_spin_moments_μB": {"O": 0.16}, "net_spin_moment_μB_per_formula_unit": 1.0}, "list_of_orders": [{"order": "parallel spins", "energy_meV_per_magnetic_atom": 0}, {"order": "no moments", "energy_meV_per_magnetic_atom": 7.6}]}, "ground_state": {"method": "r²SCAN", "program": "dft", "energy_above_hull_meV_per_atom": 60}, "notes_on_the_results": {"notes": ["By their coarse meshes of k-points, the list's energies can be several meV off.", "The polarisation is averaged over about 0.1 eV, and is negative since it favours the minority spin.", "This is the lowest state found from nine collinear starts. The list's distances and energies, per O, are from rougher runs with fewer k-points, on the structure relaxed from parallel spins. With the full k-points, and relaxed only where that promised a gain, the best other state lies 7.7 meV per O higher.", "It is a half-metal, with its gap in the majority spin. The crystal's carriers and moments are those of holes in its anions' p bands. A functional without exact exchange spreads such holes too far, and so can a hybrid on the same symmetric structure. A real crystal would probably trap them, on single anions or in bonds between two, and not be a magnetic metal."]}}